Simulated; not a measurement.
{"formula": "CaCdSn2Se4", "space_group": "P2/m", "property": "point defect", "of": {"defect": "Cd on Sn's site", "site": ["Sn", "1f", 0, 0.5, 0.5]}, "method": {"name": "HSE06 supercell at one k-point, with the atoms held where r²SCAN+rVV10 left them after a search in PBEsol, and corrected for its size", "program": "VASP 6.6.1, with our DFT code for the band gap and the permittivities, and pydefect 0.10.1 for the correction", "known_error": "This sort of defect wasn't checked systematically, but donors' levels deeper than 0.1 eV were 0.3 eV from measured ones on average, and anion vacancies' 0.5 eV; those tests had no host whose gap r²SCAN closes."}, "notes": ["VASP then ran HSE06 on one of the defect's structures and on the perfect cell, with the atoms held. Those are the states that were stable in r²SCAN or might become so, and the hybrid hasn't tested any other charge. The valence-band top is the perfect cell's highest level, moved by r²SCAN's step from its k-point to the true top, and the gap of 0.3 eV is HSE06's by our DFT code.", "An electron that might trap itself beside it wasn't sought. Only the nearest neighbours are listed, so longer bonds may be left out.", "The values leave out spin–orbit coupling."], "caution": "Some of these results are doubtful; see the notes after them.", "values": {"host_band_gap_eV": 0.27, "stable_charges": [0], "transition_levels": []}, "structure": {"cell": {"a": 7.232, "b": 4.174, "c": 7.271, "beta": 109.65}, "sites": [["Ca", "1a", 0, 0, 0], ["Cd", "1e", 0.5, 0.5, 0], ["Sn", "1f", 0, 0.5, 0.5], ["Sn", "1g", 0.5, 0, 0.5], ["Se", "2m", 0.2599, 0, 0.764], ["Se", "2n", 0.2494, 0.5, 0.2411]], "relaxed_in": "r²SCAN+rVV10", "starting_structure": "a calculated one from the Alexandria database"}, "ground_state": {"method": "r²SCAN+rVV10", "program": "our DFT code", "energy_above_hull_meV_per_atom": 81, "magnetic_order": "none"}, "notes_on_the_results": {"notes": ["Charges from +2 to −2 were calculated, in a supercell of 48 atoms whose images lie 11.0 Å apart. There, at one mean-value k-point, away from Γ, VASP relaxed 17 defect structures with PBEsol, and then, with r²SCAN+rVV10, the best at each charge that the defect held. A relaxation stops, often at its first step in the second functional, once it is predicted to gain under 4 meV more in the first or 8 meV in the second, and that gain is counted. One that runs out of steps may have up to 50 meV left. The size correction (after Kumagai and Oba) uses a static permittivity of 91 to 124 by axis, from our DFT code's perturbation theory with r²SCAN. That functional gives this crystal next to no gap, so the permittivity is a rough one, from a coarse k-mesh that avoids the points of high symmetry, and with the response to a field in HSE06. Of two sites it is on the one that is lowest at a charge of 0, by 0.26 eV in PBEsol. Its other charges were started only there, and on another site its levels may differ.", "The defect is neutral at every Fermi level, with no level found in the gap. No positive state was found to be stable in the gap. No negative state was found to be stable in the gap.", "Counting from the valence-band top, the study from r²SCAN+rVV10's energies, in the same gap, has no level in the gap.", "At a charge of 0, it has 6 Se at 2.93 to 2.95 Å, where Sn had 6 Se at 3.02 Å.", "In r²SCAN+rVV10 the crystal's bands meet or nearly do, so its step to the valence-band top is rough.", "The remaining notes are on the crystal's structure and ground state.", "The ground state's bands, in r²SCAN+rVV10, touch or overlap only slightly, and that functional can close a real gap."]}, "run_times": {"this_property": ["Our DFT code, r²SCAN single point, 2 runs (8 atoms): 12 s (48 k-points) and 30 s (200 k-points) on 4 vCPUs (Intel Xeon).", "Our DFT code, r²SCAN single point with band energies, 2 runs (8 atoms, 120 k-points): 12 s (bands at 193 k-points) and 49 s (bands at 951 k-points) on 16 vCPUs.", "Our DFT code, r²SCAN single point with band energies, 2 runs (8 atoms): 22 s (120 k-points, bands at 10 k-points) and 24 s (96 k-points, bands at 4 k-points) on 4 vCPUs (Intel Xeon).", "Our DFT code, HSE06 single point with band energies, 2 runs (8 atoms, 80 k-points): 1.9 min (bands at 2 k-points) and 3.8 min (bands at 5 k-points) on 16 vCPUs.", "Our DFT code, r²SCAN DFPT permittivity and Born charges with their ground state (8 atoms, 48 k-points): 2.9 min on 16 vCPUs (Intel Xeon).", "Our DFT code, HSE06 DFPT permittivity and Born charges with their ground state (8 atoms, 48 k-points): 14 min on 32 vCPUs (Intel Xeon).", "Our DFT code, r²SCAN DFPT Γ-point phonons with their ground state (8 atoms, 48 k-points): 8.3 min on 16 vCPUs (Intel Xeon).", "pydefect, finite-size charge corrections, 14 runs: 1 to 4 s each on 4 vCPUs (AMD EPYC), summing to 31 s.", "Its runs, timed or not, include those on the perfect crystal, and the semilocal search for the defect's structures."]}}